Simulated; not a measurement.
{"formula": "SnPO3F", "space_group": "P2_1/c", "property": "point defect", "of": {"defect": "F vacancy"}, "method": {"name": "r²SCAN+rVV10 supercell at one k-point, searched from several starting structures in PBEsol, corrected for its size, and set against HSE06's band edges", "program": "VASP 6.6.1, with our DFT code for the band edges and the permittivity, and pydefect 0.10.1 for the correction", "known_error": "Seven anion vacancies' levels were 0.6 eV from measured ones on average; formation energies were 0.5 eV off for Schottky and Frenkel pairs, nearly all in halides, and a like calculation of neutral oxygen vacancies was 0.8 eV off."}, "notes": ["Charges from +1 to −1 were calculated, in a supercell of 96 atoms whose images lie 10.3 Å apart. There, at one mean-value k-point, away from Γ, VASP relaxed five defect structures with PBEsol, and then, with r²SCAN+rVV10, the best at each charge that the defect held. A relaxation stops, often at its first step in the second functional, once it is predicted to gain under 4 meV more in the first or 8 meV in the second, and that gain is counted. One that runs out of steps may have up to 50 meV left. The size correction (after Kumagai and Oba) uses a static permittivity of 7.8 to 8.9 by axis.", "The remaining notes are on the crystal's structure and ground state.", "The gap in r²SCAN+rVV10 is typically 20 to 30% too narrow, by our tests."], "caution": "Some of these results are doubtful; see the notes after them.", "values": {"host_band_gap_eV": 4.45, "stable_charges": [1, -1], "transition_levels": [{"charges": "+1/-1", "above_valence_band_eV": 2.54, "below_conduction_band_eV": 1.91}], "formation_energy_with_fermi_level_at_valence_band_top_eV": {"+1": -1.24, "0": 1.62, "-1": 3.84}, "formation_energy_with_fermi_level_in_mid_gap_eV": 0.99, "growth_for_these_energies": {"favours_the_defect": "most", "chemical_potentials_from_elements_at_0_K_eV": {"F": -3.75}, "in_equilibrium_with": ["elemental Sn", "solid SnP₂ (structure by analogy)", "solid Sn₂P₂O₇ from the Materials Project"]}, "opposite_growth": {"chemical_potentials_from_elements_at_0_K_eV": {"F": -3.42}, "in_equilibrium_with": ["solid SnP₂O₆F₂ from OQMD", "solid SnF₂ from the Materials Project"], "adds_to_formation_energy_eV": 0.33}, "capture_of_a_carrier": {"charge_before": 0, "captures": "electron", "zero_phonon_line_eV": 2.23, "relaxation_energy_eV": 1.47, "mean_phonon_energy_meV": 68, "huang_rhys_factor": null, "classical_barrier_to_nonradiative_capture_eV": 0.1, "emission_peak_if_radiative_eV": null, "emission_width_at_300_K_eV": null}}, "structure": {"cell": {"a": 4.623, "b": 12.443, "c": 6.099, "beta": 98.1}, "sites": [["Sn", "4e", 0.0289, 0.1249, 0.2655], ["P", "4e", 0.4029, 0.6483, 0.8419], ["O", "4e", 0.2132, 0.7302, 0.7071], ["O", "4e", 0.2401, 0.5752, 0.9829], ["O", "4e", 0.3138, 0.1948, 0.5387], ["F", "4e", 0.4998, 0.5718, 0.6614]], "relaxed_in": "r²SCAN+rVV10", "starting_structure": "a calculated one from the Materials Project"}, "ground_state": {"method": "r²SCAN+rVV10", "program": "our DFT code", "energy_above_hull_meV_per_atom": 0, "magnetic_order": "none"}, "notes_on_the_results": {"notes": ["Aligned by the mean electrostatic potential, HSE06's valence-band top lies 0.41 eV below r²SCAN+rVV10's, and its conduction-band bottom 0.37 eV above r²SCAN+rVV10's, whose gap is 3.67 eV with the supercell's settings. These values leave out spin–orbit coupling, which narrows the ground state's gap by 0.02 eV. Unless it is said below, a deep level stays put while those edges move, so its depth changes by that edge's shift.", "The level (+1/−1) takes more than one electron at once (negative U), and there the charge 0 lies 0.31 eV higher.", "At a charge of +1, its nearest P (at first 1.57 Å away) moves about 0.95 Å outwards. At a charge of −1, its nearest P (at first 1.57 Å away) moves about 0.45 Å inwards.", "At a charge of 0 the defect can capture an electron from the conduction-band bottom, which frees 2.23 eV. The atoms then move, by 5.5 amu^½ Å in mass-weighted distance, and give 1.47 eV to phonons, so the emission peaks at 0.76 eV. Of that relaxation, 0.34 eV is the correction for the cell's size, mostly for the ions' polarisation beyond it. The motion and its forces are only those within the cell. By the forces that set off that motion, the phonons' mean energy is 68 meV, and so the Huang–Rhys factor is 22. That makes the band 0.74 eV wide at half its height in the cold, and 0.80 eV at 300 K. The two states' parabolas cross 0.10 eV up, which is the classical barrier to capture without light. Any error in HSE06's gap passes into these energies. This capture is at the level (0/−1), 2.22 eV above the valence-band top and 2.23 eV below the conduction-band bottom. That isn't among the levels above, since the state at a charge of 0 misses being stable by 0.31 eV where it comes nearest. In that state, with one unpaired electron and 60% of the atoms' spin on one P and one O, its nearest P (at first 1.57 Å away) moves about 0.1 Å inwards. Stiff modes rule the phonons' mean energy, and far softer ones the atoms' motion, so that Huang–Rhys factor can't be trusted. By these energies so much of what the capture frees goes to phonons that it would hardly give light, so its peak and width are only for information. The electron is taken from its band's edge, though by this method it first traps itself in this crystal, by 0.50 eV, which would lower the zero-phonon line by as much. In our tests in GaN, this method's emission peaks were 0.15 to 0.9 eV too low.", "F₂ and O₂ are taken as no richer than at 1000 K and 1 bar, and all else is at 0 K. With the Fermi level less than 1.24 eV above the valence-band top, or less than 0.61 eV below the conduction-band bottom, its energy is below zero, so it would form until it had pushed the Fermi level back.", "HSE06 often makes so wide a gap too narrow, by a few tenths of an eV or, in the widest, by over 2 eV, so levels may lie further from one edge or both than is given, and one just inside the true gap may be missed. The edges' error also passes into the formation energies of charged states, and of those with a shallow or localised carrier."]}, "run_times": {"this_property": ["Our DFT code, r²SCAN single point (24 atoms, 24 k-points): 14 s on 4 vCPUs (AMD EPYC).", "Our DFT code, r²SCAN single point (24 atoms, 112 k-points): 11 s on 16 vCPUs (AMD EPYC).", "Our DFT code, r²SCAN single point with band energies, 3 runs (24 atoms): from 7 s (24 k-points, bands at 24 k-points) to 13 s (56 k-points, bands at 4 k-points) on 16 vCPUs (AMD EPYC), summing to 33 s.", "Our DFT code, HSE06 single point with band energies (24 atoms, 18 k-points, bands at 1 k-point): 2.1 min on 16 vCPUs (AMD EPYC).", "Our DFT code, r²SCAN DFPT Γ-point phonons, permittivity and Born charges with their ground state (24 atoms, 24 k-points, further k-points of its own for the field's response): 65 s on 16 vCPUs (AMD EPYC).", "pydefect, finite-size charge corrections, 6 runs: 2 to 3 s each on 4 vCPUs, summing to 14 s.", "Its runs, timed or not, include those on the perfect crystal, and any on an element, but not those behind its hull of competing phases."]}}